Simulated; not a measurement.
{"formula": "YMg4Cu2", "space_group": "Cmmm", "property": "plasma frequency and Fermi velocity", "method": {"name": "r²SCAN", "program": "The DFT code and BoltzTraP2 26.3.1", "known_error": "In our tests on 28 metals, its plasma frequencies missed the measured ones by 13% in the median and were mostly too high, most of all in the magnets Fe and FeSn, at 1.7 and 2.6 times the measured."}, "notes": ["BoltzTraP2 interpolated the bands from 1734 irreducible k-points. The sums over the Fermi surface are at 300 K, without spin–orbit coupling. The plasma frequency is Drude's, unscreened. All electrons are taken to have one mean free path λ, which isn't calculated. Correlations that make electrons heavier are left out."], "values": {"plasma_frequency_eV": 6.18, "rms_fermi_velocity_1e5_m_per_s": 7.75, "resistivity_times_mean_free_path_1e-16_ohm_m2": 10.4, "lowest_plasma_frequency_eV": 5.63, "highest_plasma_frequency_eV": 6.46, "resistivity_times_mean_free_path_along_best_axis_1e-16_ohm_m2": 9.62, "resistivity_times_mean_free_path_along_worst_axis_1e-16_ohm_m2": 12.3}, "structure": {"cell": {"a": 4.159, "b": 16.43, "c": 4.151}, "sites": [["Y", "2a", 0, 0, 0], ["Mg", "4i", 0, 0.3259, 0], ["Mg", "4j", 0, 0.1742, 0.5], ["Cu", "4j", 0, 0.4285, 0.5]], "relaxed_in": "r²SCAN", "starting_structure": "a calculated one from the Alexandria database"}, "ground_state": {"method": "r²SCAN", "program": "dft", "energy_above_hull_meV_per_atom": 48, "magnetic_order": "none"}, "notes_on_the_results": {"notes": ["The plasma frequency is 6.46 eV along c, 6.40 along a and 5.63 along b, with a root mean square of 6.18. On their own k-mesh, these sums have 0.49 states per eV and atom at the Fermi level.", "The resistivity times λ is 9.62 × 10⁻¹⁶ Ω m² along a, 9.79 along c and 12.3 along b, with a harmonic mean of 10.4."]}, "run_times": {"this_property": ["r²SCAN single point with band energies (7 atoms, 320 k-points, bands at 102 k-points): 19 s on 4 vCPUs (AMD EPYC).", "r²SCAN single point with band energies, 6 runs (7 atoms, 320 k-points): from 6 s (bands at 246 k-points) to 45 s (bands at 1,734 k-points) on 16 vCPUs (Intel Xeon), summing to 1.7 min.", "BoltzTraP2, band interpolation and Boltzmann transport, 4 runs (7 atoms, 6 bands): from 14 s (102 irreducible k-points) to 28 s (1,734 irreducible k-points) on 4 vCPUs (AMD EPYC), summing to 72 s.", "Together these used 34 vCPU-minutes."]}}